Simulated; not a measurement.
{"property": "how strain changes a hop's barrier", "host": "anatase TiO2", "formula": "TiO2", "defect": "Si on a site of Ti paired with a vacancy of Ti", "symbol": "Si_Ti–v_Ti", "method": "Plane-wave PAW DFT, in a supercell of 162 sites with one k-point away from Γ, Gaussian smearing of 0.01 eV and no symmetry, at 0 K and without vibrations, dispersion or spin–orbit coupling. The starts are the lowest form and the highest saddle of the lowest path for long-range travel that a search with elastic bands had found in r²SCAN, without strain and with an older build. That path keeps the vacancy within 5.2 Å of the guest. r²SCAN relaxed the atoms to 0.005 eV/Å without strain, and to 0.01 at each strain of the series. The saddle, to twice those forces, came from a minimum-mode search that tested its curvature and order once but not its ends, and was mostly followed by relaxations across that mode and our own Newton steps along it. HSE06 and PBEsol each moved the atoms again, without strain. Each method has its own lattice and elastic constants, and its cutoff's middle is 570 eV in r²SCAN, 510 eV in HSE06 and 510 eV in PBEsol. Each relaxed cell was searched for lower electronic states. A strained one starts from the unstrained structure and magnetic order, so another form may come lower under strain. Dipoles come from the stress less the perfect supercell's, averaged over the defect's own symmetry. Charged formation energies have Kumagai and Oba's correction, with r²SCAN's static permittivity and its slope in the strain. Their dipoles take the band edge's own slope, in place of the program's estimated offset. A barrier is a plain difference of energies.", "known_error": "This kind missed its check against measurements. The main methods missed five measured migration volumes, all small, by 93% of their mean size on average. Only one was in a host with a gap, germanium, where r²SCAN has the right sign but over twice the size. No saddle's anisotropy was checked. A migration volume can depend on the supercell's size, mostly in oxides and Ge. In r²SCAN a larger supercell changed 13 of 77 migration volumes by over 10% and 0.5 Å³, with a median of 19% among those. Ten of them were among the 32 in oxides, and two among the five in Ge.", "definitions": "Strain and stress are positive in tension. The conventional cell's a lies along x and its b in the plane of x and y, and tensors are listed as xx, yy, zz, yz, xz and xy. The elastic dipole is minus the formation energy's slope in the strain, with the atoms' chemical potentials fixed. The relaxation volume is that energy's slope in the pressure, where 1 Å³ is 6.24 meV/GPa. It's the crystal's change of volume at a fixed number of sites. An atom's listed neighbours are only its nearest, and may leave out bonds that are over about a tenth longer. So these volumes and the series leave out the new site that a vacancy's atom may take elsewhere, which its formation volume and enthalpy would include. A charged defect's values depend on where its electrons go, and have the Fermi level tied to the valence band's top unless they name the conduction band. Where a strain splits either edge, dipoles and slopes take its mean. The barrier is the saddle's energy over the lowest form's, which needn't lie beside it, and leaves out the defect's formation. The migration dipole is the saddle's less the mean over the lowest form's orientations, and a positive migration volume means that pressure raises the barrier. Under biaxial strain the crystal is a film on the named plane with a free face, and under uniaxial stress a bar along the named direction with free sides, both by linear elasticity. Slopes are for the printed orientation under each equivalent plane or direction. The series takes at each sign the one that lowers the energy most, as if the defect could turn, and does so for the form and the saddle separately, so it gives the easiest copy of this hop, which needn't be enough for long-range travel. The barrier's slopes hold only while a strain splits the lowest form's orientations by less than kT.", "notes": ["This host's static permittivity grows quickly under tension, and its inverse is extrapolated linearly, so charged states' values there are less sure.", "Another form lay within 0.15 eV of the lowest, and could fall below it under strain.", "This charge needn't be the stable one at a given Fermi level.", "The series changes the barrier by more than the margin at which the search met another saddle on this path. No such rival was strained, so at the larger strains this needn't be the barrier to travel.", "Without strain, one such path runs only along one line, or any equivalent one, and the search found none as low that spreads further.", "In r²SCAN the correction for the charge's images gives +4 Å³ of the relaxation volume of the lowest form, which is less sure for that.", "In r²SCAN the correction for the charge's images gives +4 Å³ of the relaxation volume of the saddle, which is less sure for that."], "host_crystal": {"space_group": "I4_1/amd", "a_b_c_Å": {"r²SCAN": [3.777, 3.777, 9.581], "HSE06": [3.759, 3.759, 9.586], "PBEsol": [3.77, 3.77, 9.553]}, "volume_per_atom_Å3": {"r²SCAN": 11.39, "HSE06": 11.29, "PBEsol": 11.31}, "bulk_modulus_GPa": {"r²SCAN": 189, "HSE06": 201, "PBEsol": 181}, "elastic_constants_in_r²SCAN_GPa": {"C11": 363, "C12": 159, "C13": 152, "C33": 209, "C44": 51, "C66": 65}, "band_gap_eV": {"r²SCAN": 2.52, "HSE06": 3.71, "PBEsol": 2.1}, "gap_under_pressure_meV_per_GPa": {"r²SCAN": -3.4, "HSE06": -1.3, "PBEsol": -7.5}}, "lowest_form": {"charge": -4, "net_spin_μB": 0, "structure_in_r²SCAN": {"point_group_within_0.1_Å": "m", "in_words": "One Si has 6 O at 1.72 to 1.84 Å, and lies on a site of Ti, which in the perfect crystal has 6 neighbours at a mean 1.95 Å. A site of Ti, which in the perfect crystal has 6 neighbours at a mean 1.95 Å, is empty, with 4 O at 1.94 to 2.10 Å and 2 O at 2.36 to 2.40 Å from its middle. The host's other largest moves are O by 0.44 Å, O by 0.37 Å, Ti by 0.33 Å and O by 0.30 Å.", "nearest_atoms_Å": ["Si 0.94 0.01 -1.21", "O 1.03 0.00 0.51", "O -0.78 0.00 -1.19", "O 1.02 0.00 -3.02", "O 0.98 1.80 -1.52", "O 0.98 -1.81 -1.51", "O 2.77 0.00 -1.00", "O -2.83 0.01 0.74", "O -0.95 -1.97 1.68", "O -0.94 1.96 1.68", "O -0.95 0.00 3.57", "Ti -2.52 0.00 -1.08"]}, "Bader_charges_and_volumes_in_r²SCAN": "Si +3.34 e and 2.6 Å³; the perfect host's O -1.19 e and 13.6 Å³; the perfect host's Ti +2.37 e and 6.9 Å³", "elastic_dipole_eV": {"r²SCAN": [2.5, 5.4, -11.0, 0.0, -1.9, 0.0], "HSE06": [5.1, 8.1, -9.1, 0.0, -2.0, 0.0], "PBEsol": [2.9, 5.6, -10.3, 0.0, -1.7, 0.0]}, "relaxation_volume_Å3": {"r²SCAN": -5.0, "HSE06": -2.4, "PBEsol": -5.3}, "relaxation_volume_with_the_Fermi_level_at_the_conduction_band_Å3": {"r²SCAN": -2.8, "HSE06": -1.5, "PBEsol": -0.5}}, "saddle": {"charge": -4, "net_spin_μB": 0, "structure_in_r²SCAN": {"point_group_within_0.1_Å": "m", "in_words": "One Si has 6 O at 1.71 to 1.83 Å, and lies 0.19 Å from a site of Ti, which in the perfect crystal has 6 neighbours at a mean 1.95 Å. One Ti lies between the sites, with 1 O at 1.71 Å and 3 O at 1.90 to 1.99 Å. A site of Ti, which in the perfect crystal has 6 neighbours at a mean 1.95 Å, is empty, with 3 O at 1.83 to 1.92 Å, 1 O at 2.15 Å and 2 O at 2.40 to 2.47 Å from its middle. A site of Ti, which in the perfect crystal has 6 neighbours at a mean 1.95 Å, is empty, with 5 O at 1.94 to 2.15 Å and 1 O at 2.55 Å from its middle. The host's other largest moves are O by 0.58 Å, O by 0.57 Å, O by 0.50 Å and O by 0.47 Å.", "nearest_atoms_Å": ["Si -0.24 0.00 -2.08", "Ti 0.65 0.00 1.07", "O -0.28 0.00 -0.37", "O -1.98 -0.01 -2.04", "O 1.52 0.01 -1.96", "O -0.20 0.00 -3.86", "O -0.22 1.81 -2.31", "O 1.42 1.73 1.05", "O -0.22 -1.81 -2.31", "O 1.41 -1.74 1.05", "O 3.54 0.02 0.01", "O -3.97 0.00 0.01", "O 1.44 0.01 2.90", "O -2.07 -1.96 0.96", "O -2.07 1.97 0.97", "O -1.53 0.01 2.58"]}, "Bader_charges_and_volumes_in_r²SCAN": "Si +3.35 e and 2.5 Å³; Ti +2.29 e and 8.3 Å³", "elastic_dipole_eV": {"r²SCAN": [1.4, -1.0, -3.4, 0.0, 6.1, 0.0], "HSE06": [4.9, 2.7, 0.0, 0.0, 5.7, 0.0], "PBEsol": [1.3, -1.1, -3.7, 0.0, 5.9, 0.0]}, "relaxation_volume_Å3": {"r²SCAN": -1.8, "HSE06": 1.2, "PBEsol": -2.3}, "relaxation_volume_with_the_Fermi_level_at_the_conduction_band_Å3": {"r²SCAN": 0.4, "HSE06": 2.0, "PBEsol": 2.5}}, "hop": {"largest_moves_between_its_ends": "Ti by (-1.2, 0.0, 0.8) Å and O by (0.8, 0.0, -0.5) Å", "barrier_eV": {"r²SCAN": 2.26, "HSE06": 2.32, "PBEsol": 2.17}, "migration_dipole_eV": {"r²SCAN": [-2.5, -4.9, 7.7, 0.0, 6.1, 0.0], "HSE06": [-1.7, -3.9, 9.2, 0.0, 5.7, 0.0], "PBEsol": [-2.9, -5.3, 6.6, 0.0, 5.9, 0.0]}, "migration_volume_Å3": {"r²SCAN": 3.2, "HSE06": 3.6, "PBEsol": 3.1}, "slopes_of_the_barrier": {"meV_per_%_of_biaxial_strain": {"(0 0 1)": {"r²SCAN": 187, "HSE06": 184, "PBEsol": 184}}, "meV_per_%_of_strain_under_uniaxial_stress": {"[1 0 0]": {"r²SCAN": 62, "HSE06": 60, "PBEsol": 62}, "[0 1 0]": {"r²SCAN": 90, "HSE06": 86, "PBEsol": 91}}}, "classical_rates_with_an_assumed_prefactor_of_1e13_per_s": {"at_400_°C": {"log10_of_hops_per_s": {"r²SCAN": -3.9, "HSE06": -4.4, "PBEsol": -3.2}, "factor_at_1_GPa_of_pressure": {"r²SCAN": 0.71, "HSE06": 0.68, "PBEsol": 0.72}, "range_of_the_methods_in_decades": 1.1}}}, "agreement_of_the_methods": "Each of the defect's volumes and slopes has 3 methods. Of the 8 that aren't close to zero, they differ on the sign of 1 (the volume of the saddle), and their range is a median 35% of the largest size.", "series_in_r²SCAN": {"hydrostatic_pressure": {"volume_change_%": [-1.5, 0.0, 1.5], "pressure_GPa": [2.9, 0.0, -2.78], "lowest_form": {"mean_distance_from_Si_to_its_6_nearest_O_Å": [1.788, 1.794, 1.8], "mean_distance_from_an_empty_site_of_Ti_to_its_neighbours_Å": [2.117, 2.141, 2.166]}, "saddle": {"mean_distance_from_Si_to_its_6_nearest_O_Å": [1.771, 1.776, 1.781], "mean_distance_from_an_empty_site_of_Ti_to_its_neighbours_less_any_that_has_left_its_site_Å": [2.086, 2.109, 2.132]}, "barrier_eV": [2.307, 2.262, 2.195]}, "biaxial_strain_on_(0 0 1)": {"strain_%": [-2.0, -1.0, 0.0, 1.0, 2.0], "stress_GPa": [-5.89, -2.97, 0.0, 3.04, 6.17], "volume_change_per_unit_strain": 0.54, "lowest_form": {"mean_distance_from_Si_to_its_6_nearest_O_Å": [1.781, 1.787, 1.794, 1.801, 1.807], "mean_distance_from_an_empty_site_of_Ti_to_its_neighbours_Å": [2.139, 2.138, 2.141, 2.144, 2.15]}, "saddle": {"mean_distance_from_Si_to_its_6_nearest_O_Å": [1.764, 1.77, 1.776, 1.781, 1.786], "mean_distance_from_an_empty_site_of_Ti_to_its_neighbours_less_any_that_has_left_its_site_Å": [2.112, 2.109, 2.109, 2.11, 2.111]}, "barrier_eV": [1.865, 2.069, 2.262, 2.441, 2.59]}, "uniaxial_stress_along_[1 0 0]_unless_another_is_named": {"strain_%": [-1.0, 0.0, 1.0], "stress_GPa": [-2.46, 0.0, 2.42], "volume_change_per_unit_strain": 0.22, "lowest_form": {"direction": ["[1 0 0]", null, "[0 1 0]"], "mean_distance_from_Si_to_its_6_nearest_O_Å": [1.791, 1.794, 1.797], "mean_distance_from_an_empty_site_of_Ti_to_its_neighbours_Å": [2.139, 2.141, 2.142]}, "saddle": {"direction": ["[0 1 0]", null, "[1 0 0]"], "mean_distance_from_Si_to_its_6_nearest_O_Å": [1.773, 1.776, 1.777], "mean_distance_from_an_empty_site_of_Ti_to_its_neighbours_less_any_that_has_left_its_site_Å": [2.107, 2.109, 2.109]}, "barrier_eV": [2.191, 2.262, 2.331]}}, "run_times": ["r²SCAN relaxation and search for lower states of the perfect supercell, in the DFT code (162 atoms): 199 s on 8 vCPUs (AMD EPYC).", "r²SCAN relaxation and search for lower states, in the DFT code (161 atoms): 554 s on 8 vCPUs (Intel Xeon).", "r²SCAN relaxations and searches for lower states under strain of the perfect supercell, in the DFT code, 4 runs (162 atoms): 384 to 749 s each on 8 vCPUs (AMD EPYC).", "r²SCAN relaxations and searches for lower states under strain, in the DFT code (161 atoms): 7,394 s on 8 vCPUs (Intel Xeon).", "r²SCAN saddle search and search for lower states, in the DFT code (161 atoms): 4,672 s on 8 vCPUs (Intel Xeon).", "r²SCAN saddle searches and searches for lower states under strain, in the DFT code (161 atoms): 13,211 s on 8 vCPUs (Intel Xeon).", "HSE06 relaxation and search for lower states of the perfect supercell, in the DFT code (162 atoms): 39 s on one H200.", "HSE06 relaxation and search for lower states, in the DFT code (161 atoms): 3,427 s on 16 vCPUs (Intel Xeon).", "HSE06 saddle search and search for lower states, in the DFT code (161 atoms): 3,056 s on 16 vCPUs (Intel Xeon).", "PBEsol relaxation and search for lower states of the perfect supercell, in the DFT code (162 atoms): 100 s on 8 vCPUs (AMD EPYC).", "PBEsol relaxation and search for lower states, in the DFT code (161 atoms): 403 s on 8 vCPUs (Intel Xeon).", "PBEsol saddle search and search for lower states, in the DFT code (161 atoms): 668 s on 8 vCPUs (Intel Xeon)."]}